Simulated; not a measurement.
{"formula": "Bi2MgO6", "space_group": "P4_2/mnm", "property": "point defect", "of": {"defect": "Mg on Bi's site"}, "method": {"name": "HSE06 supercell at one k-point, with the atoms held where r²SCAN left them after a search in PBEsol, and corrected for its size", "program": "VASP 6.6.1, with our DFT code for the band gap and the permittivities, and pydefect 0.10.1 for the correction", "known_error": "This sort of defect wasn't checked systematically, but donors' levels deeper than 0.1 eV were 0.3 eV from measured ones on average, and anion vacancies' 0.5 eV."}, "notes": ["This Mg has no valence electron left to give once the defect's charge is −3, so at −1 the further holes are on the host's atoms, some of which may have formed a new bond. Only the nearest neighbours are listed, so longer bonds may be left out.", "The remaining notes are on the crystal's structure and ground state.", "The ground state's two gaps alone don't show whether spin–orbit coupling has inverted the bands."], "caution": "Some of these results are doubtful; see the notes after them.", "values": {"host_band_gap_eV": 1.04, "stable_charges": [0, -1, -2], "further_charges_may_be_stable": true, "transition_levels": [{"charges": "0/-1", "above_valence_band_eV": null, "below_conduction_band_eV": null}, {"charges": "-1/-2", "above_valence_band_eV": 0.27, "below_conduction_band_eV": 0.77}]}, "structure": {"cell": {"a": 4.843, "c": 9.762}, "sites": [["Bi", "4e", 0, 0, 0.333], ["Mg", "2a", 0, 0, 0], ["O", "4f", 0.3035, 0.3035, 0], ["O", "8j", 0.3075, 0.3075, 0.3344]], "relaxed_in": "r²SCAN", "starting_structure": "a calculated one from the Materials Project"}, "ground_state": {"method": "r²SCAN", "program": "our DFT code", "energy_above_hull_meV_per_atom": 14, "magnetic_order": "none"}, "notes_on_the_results": {"notes": ["Charges from −1 to −3 were calculated, in a supercell of 72 atoms whose images lie 9.7 Å apart. There, at one mean-value k-point, away from Γ, VASP relaxed seven defect structures with PBEsol, and then, with r²SCAN, the best at each charge that the defect held. A relaxation stops, often at its first step in the second functional, once it is predicted to gain under 4 meV more in the first or 8 meV in the second, and that gain is counted. One that runs out of steps may have up to 50 meV left. The size correction (after Kumagai and Oba) uses a static permittivity of 12.0 to 16.0 by axis, from our DFT code's perturbation theory with r²SCAN. That functional gives this crystal a direct gap of only 0.10 eV, so the permittivity is a rough one, from a coarse k-mesh that avoids the points of high symmetry.", "VASP then ran HSE06 on two of the defect's structures and on the perfect cell, with the atoms held. Those are the states that were stable in r²SCAN or might become so, and the hybrid hasn't tested any other charge. The valence-band top is the perfect cell's highest level, moved by r²SCAN's step from its k-point to the true top, and the gap of 1.0 eV is HSE06's by our DFT code. These values leave out spin–orbit coupling, which widens the ground state's gap by 0.04 eV.", "As the Fermi level rises through the gap, the defect's charge goes from 0 to −1, then −2. (0/−1) isn't settled: at a charge of 0, not every starting structure settled in the search for a distortion that traps its hole. (−1/−2) lies 0.27 eV above the valence-band top and 0.77 eV below the conduction-band bottom. It isn't known whether the defect can turn positive.", "Counting from the valence-band top, the study from r²SCAN's energies, in the same gap, has (0/−1) not settled.", "At a charge of −2, with one unpaired electron and 51% of the atoms' spin on one O, it has 6 O at 2.06 to 2.11 Å, where Bi had 6 O at 2.11 Å. At a charge of −1, it has 6 O at 2.06 to 2.09 Å, where Bi had 6 O at 2.11 Å.", "At a charge of −2, HSE06 leaves a force of 1.7 eV/Å, net of any in the perfect cell, on an atom, so that state might gain up to some tenths of an eV by relaxing.", "In r²SCAN the crystal's bands meet or nearly do, so its step to the valence-band top is rough.", "The remaining notes are on the crystal's structure and ground state.", "In r²SCAN, a gap as narrow as this crystal's is often half the real one, or less."]}, "run_times": {"this_property": ["Our DFT code, HSE06 single point (18 atoms, 64 k-points): 32 s on 16 vCPUs (AMD EPYC).", "Our DFT code, r²SCAN single point with band energies (18 atoms, 72 k-points, bands at 4 k-points): 19 s on 4 vCPUs (Intel Xeon).", "Our DFT code, r²SCAN DFPT permittivity and Born charges with their ground state (18 atoms, 75 k-points): 2.5 min on 16 vCPUs (AMD EPYC).", "Our DFT code, r²SCAN DFPT Γ-point phonons with their ground state (18 atoms, 75 k-points): 15 min on 16 vCPUs (AMD EPYC).", "pydefect, finite-size charge corrections, 12 runs: 2 to 3 s each on 4 vCPUs, summing to 33 s.", "Its runs, timed or not, include those on the perfect crystal, and the semilocal search for the defect's structures."]}}